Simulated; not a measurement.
{"material": "amorphous InGaZnO₄", "defect": "La in place of In", "method": "These results are calculated by density functional theory, in the hybrid HSE06 unless a key names another functional. The film is modelled by 6 periodic cells, with no surface, which were chosen from 8 for a low energy and a wide gap. First the learned potential PET-MAD-S 1.6 quenched them from the melt at about 60 K/ps, with springs to keep hot anions from pairing. r²SCAN then aged each by keeping whichever of over 100 local disturbances lowered it, and r²SCAN+rVV10 relaxed it to zero stress. Plain r²SCAN then relaxed its atoms once more. Each site is a random In atom of a cell. The film only relaxes about the defect, and isn't melted or annealed with it, so an impurity that was there during growth may be bonded otherwise. Our plane-wave PAW DFT code relaxed each charge at fixed volume and spin, first in r²SCAN (500 eV) from distorted starts and from the neighbouring charges' structures, and then in HSE06 (450 eV) from the best of those, at the k-point (¼, ¼, ¼), with Γ too for the band edges. Spin–orbit coupling and zero-point motion are left out. Charged cells have Kumagai and Oba's correction, and vertical levels that of Gake et al., both in our own code, with the film's dielectric constants from perturbation theory in r²SCAN, at Γ in one to three of its cells.", "known_error": "In our tests, mostly on vacancies, H and main-group guests in oxides and nitrides, a site's thermodynamic level in HSE06 moved by 0.05 eV in VASP at the same structures (root mean square), by 0.2 in a cell four times as large, and by 0.2 with 60% more starts, which moved a mean of six sites by 0.1. Most hardly moved, and a few by 1 eV or more. Those starts moved HSE06's vertical levels by 0.4 eV, and formation energies in both HSE06 and r²SCAN by 0.2, apart from two sites in Si₃N₄. Where we compared them, HSE06's gaps of such cells lay from about 1.5 eV under measured ones (SiO₂ and AlN) to about 1 over (Nb₂O₅), so whether a level near an edge is in a real film's gap isn't settled.", "check_against_measurements": "In HSE06, eleven vertical levels in amorphous oxides were 0.9 eV from measured absorption, photoemission and detrapping energies (root mean square), which misses our bar of 0.6, though an absorption also has the attraction that these leave out. The error in a change was 1.2 eV, against 2.1 for predicting none. HSE06's thermodynamic levels in two silicate glasses failed against redox potentials in melts: under 80% of pairs were in order, and changes were worse than predicting none. A melt compensates each charge and these cells don't, and the errors follow the defect's charge, by about 1 eV for each unit.", "definitions": "A level is the Fermi level at which two relaxed charges are equal in energy, whatever barrier lies between them. A vertical level keeps the atoms of its first charge, and has no attraction between electron and hole. Each method's edges are its own highest filled and lowest empty levels of the same cell with nothing added. They can be tail states, and they and the film's own traps can lie on the miscoordinated atoms that a fast quench leaves. U is the level at which a charge gains an electron less that at which it loses one. It is given only at sites where every carrier is on or beside the defect, and the spin on the La changes in both steps with no bond between anions made or broken, so its mean needn't be the difference of the mean levels. A carrier counts as spread if under about half of it lies in a sphere of 15 atoms' volume. So small a cell can't hold a shallow, hydrogen-like state. A state with no unpaired electron is spin-restricted. Each method has its own state of each charge, which is the lowest that it found, except that one with a spread carrier has to be 0.7 eV lower to count, and one with a carrier trapped elsewhere 0.5 eV. Charges that weren't tried can be lower, as the film itself can trap further carriers. A bond is any contact within 0.45 Å of the covalent radii's sum that no third atom bridges at over 80°. Formation energies have the Fermi level at the method's own valence edge, and exchange atoms with double hcp La and tetragonal In. They leave out what the glass itself gained, where undoing the defect shows a gain. If the La held all the change, its formal valence would be the charge plus 3. An atom's spin or share is that in its Voronoi cell.", "charges_tried": ["+1", "0", "−1"], "site": "5 of 6", "place_angstrom": [4.74, 8.88, 8.29], "bonds_of_the_In_that_was_there_in_r2scan": "O at 2.06, O at 2.07, O at 2.12, O at 2.20, O at 2.27 Å", "the_host_cells_atoms_by_number_of_bonds_in_r2scan": {"Ga": {"4": 8, "5": 6, "6": 1}, "In": {"5": 9, "6": 6}, "O": {"3": 26, "4": 33, "5": 1}, "Zn": {"4": 9, "5": 6}}, "structure_before_relaxing_made_from_the_r2scan_host": {"lattice_angstrom": [[10.6, -0.059, 0.395], [-0.066, 11.175, 0.141], [0.393, 0.138, 10.858]], "positions_angstrom": {"Ga1": [1.38, 1.58, 4.5], "Ga2": [7.53, 7.0, 7.79], "Ga3": [9.62, 3.79, 11.62], "Ga4": [6.83, 8.03, 1.94], "Ga5": [9.24, 5.79, 5.77], "Ga6": [1.79, 3.6, 10.09], "Ga7": [7.7, 9.01, 9.91], "Ga8": [8.9, 9.95, 2.84], "Ga9": [10.63, 9.94, 10.48], "Ga10": [6.16, 10.02, 4.34], "Ga11": [10.18, 0.3, 7.82], "Ga12": [4.55, 5.73, 8.02], "Ga13": [0.6, 0.94, 1.08], "Ga14": [3.79, 7.86, 2.95], "Ga15": [2.96, 10.73, 3.1], "In16": [4.04, 1.18, 6.01], "In17": [5.61, 6.95, 5.17], "In18": [6.97, 5.19, 2.85], "In19": [2.23, 6.42, 6.03], "In20": [8.05, 1.34, 9.71], "In21": [6.56, 4.03, 5.97], "In22": [4.73, 2.64, 8.94], "In23": [10.04, 5.07, 8.82], "In24": [2.7, 0.05, 8.93], "In25": [8.59, 1.82, 3.44], "In26": [10.65, 8.45, 7.77], "In27": [0.81, 7.82, 3.64], "In28": [9.82, 7.12, 0.9], "In29": [0.23, 4.5, 3.02], "O30": [0.6, 2.84, 11.37], "O31": [8.21, 6.08, 9.19], "O32": [2.21, 4.14, 2.46], "O33": [0.51, 6.43, 2.05], "O34": [2.48, 11.25, 4.87], "O35": [0.88, 3.6, 8.49], "O36": [1.32, 8.24, 10.39], "O37": [10.33, 5.34, 10.89], "O38": [8.12, 6.76, 2.06], "O39": [5.58, 7.15, 3.04], "O40": [2.74, 2.77, 5.14], "O41": [0.54, 1.57, 6.31], "O42": [2.83, 6.67, 3.99], "O43": [5.39, 4.55, 9.18], "O44": [3.86, 10.44, 7.25], "O45": [8.47, 1.33, 7.61], "O46": [1.84, 1.09, 2.49], "O47": [6.68, 8.7, 5.5], "O48": [3.15, 2.37, 10.46], "O49": [8.86, 3.96, 2.55], "O50": [7.97, 11.05, 4.67], "O51": [1.2, -0.35, -0.07], "O52": [6.78, 8.56, 8.34], "O53": [3.13, 1.77, 7.86], "O54": [9.65, 8.81, 4.06], "O55": [5.58, 0.54, 4.77], "O56": [8.51, 3.34, 10.25], "O57": [6.19, 5.92, 7.02], "O58": [2.16, 9.14, 2.52], "O59": [5.65, 2.38, 6.96], "O60": [4.06, 10.01, 10.06], "O61": [4.07, 7.58, 6.56], "O62": [4.29, 9.35, 4.07], "O63": [10.51, 2.56, 4.36], "O64": [3.48, 7.29, 1.2], "O65": [7.12, 10.67, 10.28], "O66": [7.86, 2.65, 5.19], "O67": [10.95, 5.73, 5.14], "O68": [5.98, 4.92, 0.96], "O69": [9.68, 0.44, 2.34], "O70": [9.35, 9.18, 1.2], "O71": [4.34, 11.2, 1.99], "O72": [1.4, 8.38, 5.66], "O73": [4.21, 7.08, 9.25], "O74": [0.95, 6.62, 7.83], "O75": [9.0, 7.33, 6.73], "O76": [7.11, 1.85, 1.99], "O77": [5.32, 4.84, 4.45], "O78": [6.61, 8.07, 11.09], "O79": [1.01, 10.21, 8.31], "O80": [9.51, 10.02, 7.08], "O81": [9.87, 11.61, 9.85], "O82": [7.02, 9.69, 2.68], "O83": [9.47, 8.56, 9.65], "O84": [2.6, 5.19, 10.42], "O85": [4.55, 2.83, 2.53], "O86": [6.02, 1.85, 10.33], "O87": [9.13, 4.42, 7.02], "O88": [7.72, 5.6, 4.8], "O89": [3.25, 4.88, 7.04], "Zn90": [2.38, 8.95, 0.52], "Zn91": [7.26, 0.97, 6.08], "Zn92": [7.14, 4.77, 10.0], "Zn93": [3.66, 4.05, 3.83], "Zn94": [3.07, 9.4, 5.75], "Zn95": [8.57, 9.28, 5.63], "Zn96": [1.99, 3.18, 6.99], "Zn97": [5.28, 6.62, 10.97], "Zn98": [5.12, -0.26, 0.12], "Zn99": [5.55, 1.21, 2.92], "Zn100": [2.28, 5.76, 1.36], "Zn101": [5.82, 2.95, 1.01], "Zn102": [2.97, 2.49, 1.53], "Zn103": [9.54, 2.65, 6.36], "Zn104": [2.14, 6.77, 9.43], "La105": [4.74, 8.88, 8.29]}}, "gap_in_hse06_ev": 2.5, "gap_in_r2scan_ev": 1.34, "levels": [{"charges": "+1/0", "above_valence_edge_in_hse06_ev": 0.74, "below_conduction_edge_in_hse06_ev": 1.76, "above_valence_edge_in_r2scan_ev": 0.0, "notes_on_hse06": ["Here a carrier lies mainly on the film's atoms beyond the defect's first neighbours at charge +1, in a trap that the film has anyway or that the defect made."]}, {"charges": "0/−1", "above_valence_edge_in_hse06_ev": null, "below_conduction_edge_in_hse06_ev": null, "notes_on_hse06": ["Here there is no value, as a carrier is spread over the cell at charge −1."]}], "states_in_hse06": [{"charge": "+1", "unpaired_electrons": 1, "carriers": "some trapped elsewhere in the film", "lowest_of_the_charges_tried_at_fermi_levels": "below 0.74 eV", "formation_energy_in_r2scan_ev": -4.32, "correction_included_in_hse06_ev": 0.26, "bonds_of_the_added_La": "O at 2.23, O at 2.23, O at 2.36, O at 2.40, O at 2.53, O at 3.15, O at 3.18 Å", "atoms_with_most_spin": [{"atom": "O50", "spin": 0.88, "from_the_added_atom_angstrom": 5.1, "bonds": "Zn at 2.04, Zn at 2.21, In at 2.41 Å"}], "other_minima": [{"uncorrected_energy_over_this_in_hse06_ev": 0.93, "unpaired_electrons": 1, "carriers": "on or beside the defect"}], "unpaired_electrons_tried_in_either_method": [1], "starts": {"HSE06": 3, "r²SCAN": 15}, "largest_force_ev_per_angstrom": 0.021, "relaxed_positions_of_atoms_that_moved_over_0.15_angstrom": {"Ga2": [7.65, 6.86, 7.82], "Ga10": [5.89, 9.86, 4.36], "In24": [2.58, 0.24, 9.06], "O44": [3.83, 10.54, 7.06], "O50": [8.12, 11.17, 4.92], "O52": [7.07, 8.47, 8.32], "O55": [5.72, 0.46, 4.75], "O56": [8.41, 3.26, 10.35], "O60": [3.91, 10.19, 10.14], "O61": [4.12, 7.34, 6.6], "O62": [4.14, 9.27, 4.14], "O65": [6.97, 10.63, 10.06], "O71": [4.41, 11.03, 2.07], "O82": [7.03, 9.7, 2.86], "Zn91": [7.21, 1.08, 6.21], "Zn94": [2.85, 9.55, 5.73], "Zn95": [8.5, 9.13, 5.7], "La105": [4.91, 9.03, 8.29]}}, {"charge": "0", "unpaired_electrons": 0, "lowest_of_the_charges_tried_at_fermi_levels": "above 0.74 eV", "formation_energy_in_r2scan_ev": -4.32, "bonds_of_the_added_La": "O at 2.22, O at 2.25, O at 2.35, O at 2.39, O at 2.54, O at 3.08 Å", "unpaired_electrons_tried_in_either_method": [0], "starts": {"HSE06": 2, "r²SCAN": 7}, "largest_force_ev_per_angstrom": 0.023, "relaxed_positions_of_atoms_that_moved_over_0.15_angstrom": {"Ga2": [7.69, 6.88, 7.78], "O44": [3.76, 10.55, 7.15], "O52": [7.12, 8.49, 8.3], "O60": [3.96, 10.17, 10.15], "O61": [4.14, 7.39, 6.57], "O65": [6.97, 10.61, 10.05], "La105": [4.98, 9.05, 8.3]}}, {"charge": "−1", "unpaired_electrons": 1, "carriers": "some spread over the cell", "bonds_of_the_added_La": "O at 2.22, O at 2.25, O at 2.34, O at 2.39, O at 2.52, O at 3.12, O at 3.17 Å", "atoms_with_most_spin": [{"atom": "In18", "spin": 0.04, "from_the_added_atom_angstrom": 7.0, "bonds": "O at 2.09, O at 2.13, O at 2.15, O at 2.25, O at 2.35, O at 2.44 Å"}], "unpaired_electrons_tried_in_either_method": [1], "starts": {"HSE06": 2, "r²SCAN": 8}, "largest_force_ev_per_angstrom": 0.013, "relaxed_positions_of_atoms_that_moved_over_0.15_angstrom": {"Ga2": [7.68, 6.9, 7.79], "O44": [3.76, 10.55, 7.16], "O52": [7.13, 8.52, 8.3], "O60": [3.96, 10.16, 10.14], "O61": [4.11, 7.43, 6.55], "O65": [6.99, 10.62, 10.07], "La105": [4.98, 9.04, 8.29]}}]}